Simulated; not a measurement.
{"formula": "HfZr3O8", "space_group": "I-42m", "property": "refractive index and optical absorption", "method": {"name": "r²SCAN by independent particles, moved to HSE06's gap, without excitons, local fields, phonons or spin–orbit coupling", "program": "dft", "known_error": "In our tests on 54 crystals with direct gaps over 1.2 eV, it missed the refractive index measured below the gap by 3% on average, while Abbe numbers were about a quarter too high, and absorption near the edge was often only half the measured."}, "notes": ["The remaining notes are on the crystal's structure and ground state.", "The gap in r²SCAN is typically 20 to 30% too narrow, by our tests."], "values": {"refractive_index_at_long_wavelengths": 2.14, "electronic_permittivity": 4.59, "refractive_index_at_589_nm": 2.18, "refractive_index_at_589_nm_by_polarisation": {"across c": 2.22, "along c": 2.11}, "birefringence_at_long_wavelengths": 0.099, "birefringence_at_589_nm": 0.107, "abbe_number": 42, "onset_of_direct_absorption_at_1_per_μm_eV": 5.91, "onset_above_band_gap_eV": 0.08, "onset_of_direct_absorption_at_10_per_μm_eV": 6.13, "direct_absorption_at_589_nm_per_μm": 0, "efficiency_of_an_ideal_solar_cell_0.5_μm_thick_by_direct_absorption_percent": 0.0}, "structure": {"cell": {"a": 5.084, "c": 10.444}, "sites": [["Hf", "2a", 0, 0, 0], ["Zr", "2b", 0, 0, 0.5], ["Zr", "4d", 0, 0.5, 0.25], ["O", "8i", 0.2487, 0.2487, 0.098], ["O", "8i", 0.2501, 0.2501, 0.8487]], "relaxed_in": "r²SCAN", "starting_structure": "an ordered model of a disordered alloy, made by putting other elements into a structure from the Materials Project or the Crystallography Open Database and relaxing it with the learned potential PET-OMat"}, "ground_state": {"method": "r²SCAN", "program": "dft", "energy_above_hull_meV_per_atom": 32, "magnetic_order": "none"}, "notes_on_the_results": {"notes": ["Every transition is moved up by 1.11 eV, which makes the least direct gap 5.88 eV, as in HSE06. The band gap in HSE06 is 5.83 eV, and without phonons nothing is absorbed between the two.", "The transition across r²SCAN's least direct gap, at Γ, is forbidden or nearly so: its Kane energy 2|p|²/m is under 0.01 eV. The first transition at that point whose mean Kane energy is 1 eV or more lies 0.04 eV higher.", "Some polarisation reaches 1 per μm at 5.91 eV, and at 6.24 eV all of them do, a spread of 0.33 eV. By axis, it is first reached at 5.91 eV across c and 6.24 eV along c.", "Up to 13 eV, the mean ε₂, smoothed, has peaks of 6.2 at 7.6 eV and 9.8 at 9.4 eV.", "The onsets share the error of HSE06's gap. In our tests on crystals other than halides to which it gave 4 to 6 eV, HSE06 missed 14 measured band gaps by 0.4 eV on average, nearly always too narrow, and 28 edges of absorption by as much, either way."]}, "run_times": {"this_property": ["HSE06 single point with band energies (12 atoms, 75 k-points, bands at 7 k-points): 26 s on 16 vCPUs (AMD EPYC).", "r²SCAN single point with independent-particle optics, 2 runs (12 atoms, 128 k-points): 13 s (1 k-point for the optics, 42 empty bands) and 2.2 min (52 empty bands) on 4 vCPUs (AMD EPYC).", "Together these used 17 vCPU-minutes."]}}